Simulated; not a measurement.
{"formula": "BiScO3", "space_group": "C2/c", "property": "point defect", "of": {"defect": "Sn on Bi's site"}, "method": {"name": "r²SCAN supercell at one k-point, searched from several starting structures in PBEsol, relaxed in VASP, given its energies by single points in our DFT code, corrected for its size, and set against HSE06's band edges", "program": "VASP 6.6.1 for the supercells' structures, with our DFT code for their energies, our DFT code for the band edges and the permittivity, and pydefect 0.10.1 for the correction", "known_error": "Twenty donors' levels were 0.15 eV from measured ones on average, but the seven deeper than 0.1 eV were 0.4 off and the worst 1.4; formation energies were 0.5 eV off for Schottky and Frenkel pairs, nearly all in halides, and a like calculation of neutral oxygen vacancies was 0.8 eV off. All those tests but the oxygen vacancies' had VASP's energies for the supercells, and not our DFT code's. The cells weren't relaxed again in our DFT code, which would usually change the energies only slightly. A capture's relaxation and emission peak are more sensitive to that."}, "notes": ["Only the nearest neighbours are listed, so longer bonds may be left out. In such a compound of Bi, HSE06's gap may be too wide as well as too narrow, and the levels' depths err with it. The edges' error also passes into the formation energies of charged states, and of those with a shallow or localised carrier.", "The remaining notes are on the crystal's structure and ground state.", "With spin–orbit coupling a gap in r²SCAN is usually too narrow, so it needn't be nearer the real one than the gap without."], "values": {"host_band_gap_eV": 3.89, "stable_charges": [1, -1], "transition_levels": [{"charges": "+1/-1", "above_valence_band_eV": 2.29, "below_conduction_band_eV": 1.6}], "formation_energy_with_fermi_level_at_valence_band_top_eV": {"+1": -0.56, "0": 2.04, "-1": 4.03}, "formation_energy_with_fermi_level_in_mid_gap_eV": 1.38, "growth_for_these_energies": {"favours_the_defect": "most", "chemical_potentials_from_elements_at_0_K_eV": {"Sn": -1.5, "Bi": 0.0}, "in_equilibrium_with": ["the phases into which the crystal would decompose, in its place", "elemental Bi", "solid Sc₂O₃ from the Materials Project", "solid Bi₂Sn₂O₇ from OQMD"]}, "capture_of_a_carrier": {"charge_before": -1, "captures": "hole", "zero_phonon_line_eV": 1.99, "relaxation_energy_eV": 1.04, "mean_phonon_energy_meV": 40, "huang_rhys_factor": 26.3, "classical_barrier_to_nonradiative_capture_eV": 0.22, "emission_peak_if_radiative_eV": 0.95, "emission_width_at_300_K_eV": 0.6}}, "structure": {"cell": {"a": 9.889, "b": 5.834, "c": 10.063, "beta": 108.47}, "sites": [["Bi", "8f", 0.1354, 0.1826, 0.6337], ["Sc", "4c", 0.25, 0.25, 0], ["Sc", "4e", 0, 0.2479, 0.25], ["O", "8f", 0.0809, 0.182, 0.082], ["O", "8f", 0.1474, 0.0317, 0.8344], ["O", "8f", 0.1602, 0.4642, 0.3673]], "relaxed_in": "r²SCAN", "starting_structure": "a calculated one from the Materials Project"}, "ground_state": {"method": "r²SCAN", "program": "our DFT code", "energy_above_hull_meV_per_atom": 25, "magnetic_order": "none"}, "notes_on_the_results": {"notes": ["Charges from +1 to −1 were calculated, in a supercell of 60 atoms whose images lie 9.9 Å apart. There, at one mean-value k-point, away from Γ, VASP relaxed eight defect structures with PBEsol, and then, with r²SCAN, the best at each charge that the defect held. A relaxation stops, often at its first step in the second functional, once it is predicted to gain under 4 meV more in the first or 8 meV in the second, and that gain is counted. One that runs out of steps may have up to 50 meV left. The size correction (after Kumagai and Oba) uses a static permittivity of 22 to 55 by axis. Of two sites it is on the one that is lowest at a charge of −1, by 0.00 eV in PBEsol. Its other charges were started only there, and on another site its levels may differ.", "Aligned by the mean electrostatic potential, HSE06's valence-band top lies 0.48 eV below r²SCAN's, and its conduction-band bottom 0.19 eV above r²SCAN's, whose gap is 3.21 eV with the supercell's settings. These values leave out spin–orbit coupling, which narrows the ground state's gap by 0.28 eV. Unless it is said below, a deep level stays put while those edges move, so its depth changes by that edge's shift.", "The formation energies and levels are from single points in our DFT code with r²SCAN, at the same k-point, on the structures that VASP relaxed: the perfect cell's and the defect's at charges of +1, 0 and −1. The elements' energies are our DFT code's too, as the chemical potentials are. The structures, the spins, the orbitals that decide which states count and the relaxation that follows a capture are VASP's. So are r²SCAN's own gap and band edges above, and the energy by which the perfect crystal traps a carrier, which therefore compares only roughly with the energies here.", "The level (+1/−1) takes more than one electron at once (negative U), and there the charge 0 lies 0.30 eV higher.", "At a charge of −1, it has 4 O at 2.16 to 2.66 Å, where Bi had 4 O at 2.17 to 2.52 Å. At a charge of +1, it has 5 O at 2.03 to 2.15 Å, where Bi had 4 O at 2.17 to 2.52 Å, and 3 O atoms have moved 0.6 to 0.7 Å off their sites.", "These energies put the crystal 25 meV per atom above its competing phases of other formulas, which is within the functional's error, so it is taken as level with them, which narrows the chemical potentials' range or fixes them.", "At a charge of −1 the defect can capture a hole from the valence-band top, which frees 1.99 eV. The atoms then move, by 4.1 amu^½ Å in mass-weighted distance, and give 1.04 eV to phonons, so the emission peaks at 0.95 eV. Of that relaxation, 0.32 eV is the correction for the cell's size, mostly for the ions' polarisation beyond it. The motion and its forces are only those within the cell. By the forces that set off that motion, the phonons' mean energy is 40 meV, and so the Huang–Rhys factor is 26. That makes the band 0.48 eV wide at half its height in the cold, and 0.60 eV at 300 K. The two states' parabolas cross 0.22 eV up, which is the classical barrier to capture without light. Any error in HSE06's gap passes into these energies. This capture is at the level (0/−1), 1.99 eV above the valence-band top and 1.90 eV below the conduction-band bottom. That isn't among the levels above, since the state at a charge of 0 misses being stable by 0.30 eV where it comes nearest. In that state, with one unpaired electron and 58% of the atoms' spin on one Sn and one O, it has 4 O at 2.08 to 2.23 Å, where Bi had 4 O at 2.17 to 2.52 Å. Stiff modes rule the phonons' mean energy, so the Huang–Rhys factor is a lower bound. The hole is taken from its band's edge, though by this method it first traps itself in this crystal, by 0.54 eV, which would lower the zero-phonon line by as much. In our tests in GaN, this method's emission peaks were 0.15 to 0.9 eV too low.", "O₂ is taken as no richer than at 1000 K and 1 bar, and all else is at 0 K. With the Fermi level less than 0.56 eV above the valence-band top its energy is below zero, so it would form until it had pushed the Fermi level back.", "The remaining notes are on the crystal's structure and ground state.", "The crystal's relaxation began in space group Cc with 20 atoms in the primitive cell, and ended within 0.03 Å of the higher symmetry of space group C2/c.", "Without spin–orbit coupling, a wide gap in r²SCAN of an oxide of Bi is typically within about 10% of the measured edge of absorption."]}, "run_times": {"this_property": ["Our DFT code, r²SCAN single point, 5 runs: from 11 s (20 atoms, 32 k-points) to 26 s (60 atoms, 1 k-point, spin-polarised) on 4 vCPUs, summing to 79 s.", "Our DFT code, r²SCAN single point (20 atoms, 192 k-points): 18 s on 16 vCPUs (AMD EPYC).", "Our DFT code, HSE06 single point with band energies (20 atoms, 24 k-points, bands at 1 k-point): 76 s on 16 vCPUs (AMD EPYC).", "Our DFT code, r²SCAN single point with band energies (20 atoms, 64 k-points, bands at 4 k-points): 17 s on 4 vCPUs (AMD EPYC).", "Our DFT code, r²SCAN DFPT Γ-point phonons, permittivity and Born charges with their ground state (20 atoms, 32 k-points, further k-points of its own for the field's response): 2.5 min on 4 vCPUs (AMD EPYC 9R45).", "Our DFT code, r²SCAN DFPT Γ-point phonons with their ground state (20 atoms, 147 k-points): 7 s on one H100 GPU.", "pydefect, finite-size charge corrections, 8 runs: 2 to 3 s each on 4 vCPUs, summing to 20 s.", "Its runs, timed or not, include those on the perfect crystal, and any on an element, but not those behind its hull of competing phases."]}}